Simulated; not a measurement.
{"material": "amorphous Si₅₉N₃₆B₅ at 2.596 g/cm³", "nominal_atomic_percent": {"B": 5.0, "N": 36.0, "Si": 59.0}, "how_its_cells_were_made": "Learned potentials (NEPs) cooled 6 melts of about 100 atoms (starting temperature 3300 to 3900 K) at 7.2 to 34 K/ps, at the stated density. Of several coolings of each, the amorphous one of lowest energy was annealed by the learned potential PET-MAD. The amorphous ones were 5 from NEP89 and 1 from the NEP fitted to PBEsol. VASP, in r²SCAN+rVV10 without spin, then relaxed each glass's atoms at 0 K. Springs hindered gas molecules from forming while it was hot. The density is an input. So fast a quench leaves far more dangling bonds than a real film has, and the composition may really crystallise or unmix.", "cell": "Number 3 of 6. One cell's values scatter about the glass's.", "atoms_in_the_cell": {"B": 5, "N": 35, "Si": 58}, "structure": {"method": "A learned potential's quench, last relaxed in r²SCAN+rVV10 by our DFT code.", "cubic_cell_side_angstrom": 11.16, "positions_angstrom": {"B": [[0.4, 0.62, 10.9], [8.08, 7.05, 7.85], [1.74, 1.14, 10.01], [8.3, 8.42, 10.12], [7.94, 3.02, 10.34]], "N": [[0.55, 7.6, 0.66], [0.54, 10.32, 0.04], [0.23, 6.53, 9.29], [5.55, 8.35, 2.12], [9.73, 8.48, 10.06], [9.42, 7.4, 7.4], [2.42, 6.17, 2.17], [5.33, 10.51, 11.11], [5.43, 5.73, 3.48], [7.49, 4.45, 4.83], [4.9, 1.52, 9.19], [5.19, 7.66, 10.57], [11.13, 4.7, 0.58], [7.69, 9.13, 0.09], [8.81, 3.78, 0.01], [7.24, 6.12, 7.09], [10.2, 1.75, 7.06], [7.78, 7.04, 3.54], [10.79, 1.69, 0.36], [9.2, 5.06, 2.58], [11.02, 3.34, 9.22], [6.53, 3.1, 10.5], [7.55, 7.71, 9.06], [6.5, 3.25, 7.28], [3.08, 8.88, 0.71], [2.28, 5.53, 10.79], [8.5, 2.25, 9.22], [2.58, 3.64, 2.02], [4.7, 4.81, 0.63], [9.17, 4.22, 7.14], [6.81, 3.66, 2.04], [7.02, 6.12, 0.95], [0.44, 9.02, 7.94], [2.82, 0.29, 10.44], [4.49, 1.98, 0.91]], "Si": [[6.23, 4.13, 3.65], [5.29, 9.46, 3.52], [0.64, 6.09, 10.92], [6.39, 0.48, 3.29], [1.63, 9.17, 3.44], [2.59, 4.68, 5.25], [0.87, 6.08, 6.05], [6.41, 6.86, 2.48], [7.93, 0.59, 8.87], [11.04, 2.31, 5.63], [2.72, 4.81, 9.27], [5.01, 2.24, 4.15], [0.12, 10.1, 6.6], [1.62, 6.44, 8.19], [4.91, 5.12, 8.88], [3.41, 2.15, 2.34], [2.09, 0.33, 3.44], [10.67, 9.53, 4.38], [6.86, 9.59, 5.32], [10.63, 8.96, 0.33], [7.55, 4.48, 6.6], [5.73, 3.06, 8.92], [6.08, 1.88, 6.24], [2.12, 8.74, 8.46], [2.18, 9.82, 10.68], [1.97, 7.8, 1.65], [9.37, 0.23, 6.99], [8.69, 9.5, 1.57], [10.07, 1.84, 1.98], [10.5, 3.35, 10.86], [4.42, 0.82, 10.73], [3.46, 8.43, 4.69], [10.27, 4.54, 5.79], [5.76, 0.54, 8.0], [1.55, 2.82, 8.88], [1.74, 4.77, 3.09], [5.56, 9.56, 7.41], [10.51, 7.87, 8.67], [8.02, 0.63, 1.65], [2.03, 2.59, 6.52], [2.22, 0.28, 5.88], [7.78, 0.6, 5.26], [10.7, 4.27, 2.24], [5.48, 6.4, 7.11], [8.51, 8.59, 3.82], [4.43, 6.23, 4.87], [7.09, 10.73, 10.92], [8.03, 4.71, 1.32], [5.81, 7.92, 8.95], [4.83, 8.9, 0.58], [9.7, 2.94, 8.18], [3.4, 9.59, 6.7], [5.67, 6.02, 10.94], [8.65, 5.62, 4.15], [9.97, 7.25, 5.72], [5.62, 3.33, 0.8], [10.97, 0.76, 3.83], [3.07, 5.01, 1.03]]}}, "density": {"method": "It's an input.", "g_per_cm3": 2.6}, "pressure": {"method": "The static pressure at that density, in r²SCAN+rVV10 by our DFT code.", "known_error": "It was within 1.5 GPa of VASP's in 19 films. It depends on the quench, and isn't a prediction of a deposited film's stress.", "gpa": -1.5}, "thermal_conductivity": {"method": "Calculated by the harmonic theory of Allen and Feldman, in r²SCAN+rVV10 without spin, by our plane-wave PAW DFT code. That relaxed the cell's atoms again at its volume, to 0.003 eV/Å, and found its force constants by perturbation theory, at 500 eV and the k-point (¼, ¼, ¼). They were interpolated to 4×4×4 wavevectors, with the long-ranged forces of the Born charges. A mode's diffusivity sums its couplings to the others by the heat flux, and we gave that sum's delta function a Gaussian's standard deviation of 1.5 meV, which is four spacings of the lower half of the modes. The modes have Bose–Einstein statistics, and the structure is frozen at every temperature. Anharmonicity, the long free paths of sound waves, any electrons' heat and a film's interfaces are left out.", "known_error": "It failed its check, and can read far too low. For 17 films of silicon nitride, silicon and carbon at room temperature, it gave a median 0.7 of the measured value, and 0.4 to 1.0 for eight in ten. It told them apart no better than one constant does. Hydrogenated silicon came out at a third of the measured value, and a bulk diamond-like carbon at under a tenth. Three carbon films read 0.8 to 1.5 at room temperature, and 0.4 to 0.9 at 100 K.", "cautions": ["Some of these results are doubtful; see the notes after them."], "at_300_k_w_per_m_k": 0.897, "along_x_y_and_z_at_300_k_w_per_m_k": [0.879, 0.914, 0.899], "by_temperature_w_per_m_k": {"100 K": 0.427, "150 K": 0.623, "200 K": 0.753, "250 K": 0.839, "300 K": 0.897, "400 K": 0.968, "500 K": 1.01, "600 K": 1.03}, "notes_on_the_results": {"cautions": ["In this cell, halving or doubling the Gaussian changes the value at 100 K by 13%."]}}, "dielectric_response": {"method": "Perturbation theory in r²SCAN+rVV10 by our DFT code, on a shifted 2×2×2 mesh, with the ions' part from the harmonic modes at Γ. One soft mode can dominate that part in a cell.", "known_error": "These weren't checked against measurements, and defect levels in a quenched cell's gap can inflate them. In 16 cells the electronic constant was a median 7% above that of a method in VASP, and the static one 11%.", "electronic_dielectric_constant": 9.84, "static_dielectric_constant": 13.5, "mean_born_charges_e": {"B": 1.85, "N": -3.03, "Si": 1.67}}, "run_times": ["r²SCAN+rVV10 relaxation, perturbation theory with a field and Allen–Feldman sums in our DFT code (98 atoms): 692 s on 16 vCPUs (AMD EPYC)."]}